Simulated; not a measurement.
{"formula": "Cs2AlU3O12", "space_group": "R-3m", "property": "electric field gradients and quadrupole couplings", "method": {"name": "r²SCAN", "program": "dft", "known_error": "In our tests on 74 crystals, 83 quadrupole couplings of various elements lay typically 10% from the measured ones, and within 25% four times in five, though small ones can be far off."}, "notes": ["The gradients are for atoms at rest. Vzz is the tensor's principal value of largest size. A coupling is the size of eQVzz/h, for the isotope's tabulated quadrupole moment Q (Stone, IAEA, INDC(NDS)-0833, 2021). A site's number counts its element's sites in the structure's order.", "Spin–orbit coupling is left out, which can move the gradients at and beside U. In our tests it moved some heavy elements' by next to nothing, and Bi's in Bi₂Se₃ by over half."], "caution": "Some of these results are doubtful; see the notes after them.", "structure": {"cell": {"a": 7.915, "c": 17.249}, "sites": [["Cs", "6c", 0, 0, 0.373], ["Al", "3a", 0, 0, 0], ["U", "9d", 0.5, 0, 0.5], ["O", "18h", 0.1148, 0.8852, 0.9384], ["O", "18h", 0.1268, 0.8732, 0.1967]], "relaxed_in": "r²SCAN", "starting_structure": "a calculated one from the Alexandria database"}, "values": {"sites": {"Cs": {"Vzz_1e21_V_per_m2": 1.46, "asymmetry": 0.0, "isotope": "133Cs", "quadrupole_coupling_size_MHz": 0.121, "highest_NQR_line_MHz": 0.026}, "Al": {"Vzz_1e21_V_per_m2": 0.3, "asymmetry": 0.0, "Vzz_axis": "along c", "isotope": "27Al", "quadrupole_coupling_size_MHz": 1.08, "highest_NQR_line_MHz": 0.324}, "U": {"Vzz_1e21_V_per_m2": null}, "O1": {"Vzz_1e21_V_per_m2": 4.29, "asymmetry": 0.35, "isotope": "17O", "quadrupole_coupling_size_MHz": 2.66, "highest_NQR_line_MHz": 0.779}, "O2": {"Vzz_1e21_V_per_m2": -1.69, "asymmetry": 0.43, "isotope": "17O", "quadrupole_coupling_size_MHz": 1.05, "highest_NQR_line_MHz": 0.305}}}, "ground_state": {"method": "r²SCAN", "program": "dft", "energy_above_hull_meV_per_atom": 55, "magnetic_order": "none"}, "notes_on_the_results": {"notes": ["In 10²¹ V/m², Vzz comes out as +49.6 (asymmetry 0.23) at U. That isn't given as a value, since the f shell may be partly filled, and this calculation can't be relied on for which of its orbitals are filled.", "By Löwdin's projections, Al's p orbital along the axis of Vzz holds 0.41 electrons, and the two across it 0.43 each on average. These counts move charge from anions to cations, so they compare only between sites with like neighbours, and to about 0.03 electron. In our tests an imbalance of under 0.2 electron followed the gradient poorly.", "At Cs, O1 and O2, a coarser mesh of k-points may change the gradient by up to a quarter, or by 0.04 × 10²¹ V/m² where it is small.", "The remaining notes are on the crystal's structure and ground state.", "The ground state's Fermi level lies about 0.2 eV below a gap of about 2.0 eV, with 1 hole between them for every 18 atoms.", "By the formula's charges, its anions' p bands have holes, which r²SCAN tends to spread too far. A real crystal would probably trap those, on single anions or between two, and so have a gap."]}, "run_times": {"this_property": ["r²SCAN single point with electric field gradients, 2 runs (18 atoms): 17 s (7×7×7 k-mesh) and 29 s (676 k-points) on 16 vCPUs (Intel Xeon).", "r²SCAN single point (18 atoms, 7×7×7 k-mesh): 21 s on 16 vCPUs (Intel Xeon).", "Together these used 18 vCPU-minutes."]}}